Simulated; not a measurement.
{"formula": "Ba4AlSb4", "space_group": "P4_2/nmc", "property": "optical response and colour of a metal", "method": {"name": "r²SCAN+rVV10", "program": "dft", "known_error": "In our tests on 21 metals, its reflectance near 633 nm missed the measured one by 4 percentage points in the median, but by 19 to 28 in copper, TiN and AuAl₂, and in an earlier test by 38 in VN."}, "notes": ["The spectrum is that of independent particles, without local fields or spin–orbit coupling. The free electrons' damping isn't calculated, but taken as 0.1 eV. The transitions between bands are smeared by 0.1 eV, and their lifetimes, which would smooth peaks and dips, are left out.", "A reflectance is a flat surface's at normal incidence, and the colour is that of its mirror reflection in daylight. They and ε are means over polarisations. The film is free-standing and has that mean ε, and the sunlight is AM1.5G. The sphere is far smaller than the wavelength, and a value for a range is a mean over photon energy.", "The lowest plasmon is taken as the first energy at which ε₁ rises through zero with an ε₂ under 2, or under 5 if that zero is sharp. The strongest peak of energy loss can lie far higher. Over 8 eV ε₁ often grazes zero, so the plasmon can be many eV wide, and another zero could have counted. Its energy hasn't been tested against measurement."], "structure": {"origin_choice": 2, "cell": {"a": 9.954, "c": 7.19}, "sites": [["Ba", "8g", 0.25, 0.0158, 0.5552], ["Al", "2a", 0.75, 0.25, 0.75], ["Sb", "8g", 0.25, 0.52, 0.0474]], "relaxed_in": "r²SCAN+rVV10", "starting_structure": "a calculated one from the Alexandria database"}, "values": {"unscreened_plasma_energy_of_free_electrons_eV": 1.68, "least_unscreened_plasma_energy_over_polarisations_eV": 1.62, "polarisation_of_plasmon_and_onset": "none, as they are those of the mean ε", "lowest_plasmon_eV": 9.84, "interband_onset_eV": null, "reflectance_percent": {"450 nm": 29, "550 nm": 29, "633 nm": 28, "650 nm": 28}, "permittivity_at_633_nm": {"ε1": 8.0, "ε2": 5.0}, "interband_ε2": {"0.5 eV": 13, "0.75 eV": 4.1, "1 eV": 2.3, "1.25 eV": 2.8, "1.5 eV": 4.2, "2 eV": 5.1, "3 eV": 6.9, "5 eV": 8.3}, "colour_CIELAB": {"L*": 61, "a*": -2, "b*": 0, "C*": 2}, "sunlight_absorbed_by_an_opaque_piece_percent": 72, "daylight_through_a_10_nm_film_percent": 52, "width_of_hyperbolic_range_eV": 0.0, "absorption_of_a_small_sphere_in_water_um2_per_um3": {"400 to 700 nm": 11, "700 to 1350 nm": 4.4}, "mean_interband_ε2_from_800_to_2500_nm": 4.2}, "ground_state": {"method": "r²SCAN+rVV10", "program": "dft", "energy_above_hull_meV_per_atom": 53, "magnetic_order": "none"}, "notes_on_the_results": {"notes": ["The free electrons' plasma energy is 1.68 eV (1.7 across c and 1.6 along c). The mean ε₁ first rises through zero at 0.81 eV, but with an ε₂ of 3.9 that is too damped to count as a plasmon. With such a loss a zero counts only if its width is under a fifth of its energy, and this one's width is 0.31 eV. The lowest zero that is sharp, or has little loss, is the plasmon at 9.84 eV.", "Up to 8 eV, the mean ε₂ of the transitions between bands has a local peak of 11 at 4.1 eV. It is already over 1 at 0.3 eV, the lowest energy that is looked at, so no onset is given. A clear window, in which it stays under 1 just above the plasmon, is looked for only where the plasmon lies under 5 eV.", "Between 0.5 and 5 eV, a small sphere of it in water absorbs with its most prominent peak at 0.76 eV, where its cross-section for each volume is 14 μm² per μm³ and ε is −2.0 + 4.5i for the polarisation that absorbs most. By 5 eV that cross-section has risen further, to 57. The sphere's plasmon needs ε₁ near −3.5 and a small ε₂.", "From 4.77 eV to 4.99 eV, ε₁ is negative for one polarisation and positive for another, and that is the widest of several such stretches. But to count as hyperbolic it has to be larger in size than ε₂ in both, and no such range is 0.05 eV wide. Within that stretch it comes nearest at 4.87 eV, where ε is −0.45 + 8.8i across c and 0.45 + 8.9i along c."]}, "run_times": {"this_property": ["r²SCAN+rVV10 single point with independent-particle optics (18 atoms, 90 k-points, 45-point k-mesh for the optics, 330 bands, k·p interpolation between the k-points): 1.8 min on 16 vCPUs (Intel Xeon)."]}}